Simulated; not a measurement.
{"formula": "Mg2CrTaN4", "space_group": "P2/m", "property": "band gap", "method": {"name": "HSE06, without phonons or spin–orbit coupling, but for the values that name the coupling", "program": "dft", "known_error": "In our tests on 44 magnetic insulators of 3d metals, HSE06 missed the measured gap, mostly an edge of absorption, by 0.7 eV on average, and was usually too wide."}, "notes": ["Whether the gap is direct is judged in the zone of the magnetic cell, which is twice as large as the crystal's primitive cell and folds its bands.", "HSE06 can open a false gap in a magnetic chalcogenide, pnictide or intermetallic compound of V, Cr, Fe, Co or Ni that is really a metal, or make a real gap far too wide: in one of our tests three times the measured one.", "That is with the moments along c, and is only an estimate, since a magnet's band edges may be other states in the two methods.", "The remaining notes are on the crystal's structure and ground state.", "r²SCAN can choose the wrong magnetic order, or give one to a crystal that really has none."], "structure": {"cell": {"a": 5.195, "b": 3.048, "c": 5.323, "beta": 108.79}, "sites": [["Mg", "1a", 0, 0, 0], ["Mg", "1e", 0.5, 0.5, 0], ["Cr", "1f", 0, 0.5, 0.5], ["Ta", "1g", 0.5, 0, 0.5], ["N", "2m", 0.2465, 0, 0.7339], ["N", "2n", 0.2581, 0.5, 0.2669]], "relaxed_in": "r²SCAN", "starting_structure": "a calculated one from the Alexandria database"}, "values": {"band_gap_eV": 1.64, "gap_type": "indirect, but nearly direct", "least_direct_gap_eV": 1.66, "band_gap_with_spin_orbit_eV": 1.64}, "ground_state": {"method": "r²SCAN", "program": "dft", "energy_above_hull_meV_per_atom": 0, "band_gap_eV": 0.7, "band_gap_with_spin_orbit_eV": 0.71, "magnetic_order": "antiferromagnetic"}, "notes_on_the_results": {"notes": ["Spin–orbit coupling doesn't change the gap in r²SCAN on this structure, and so is taken not to change HSE06's."]}, "run_times": {"this_property": ["HSE06 single point with band energies (16 atoms, 48 k-points, bands at 6 k-points, spin-polarised): 49 s on 16 vCPUs (AMD EPYC)."]}}